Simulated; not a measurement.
{"formula": "BaMgPdGa", "space_group": "R3m", "property": "optical response and colour of a metal", "method": {"name": "r²SCAN", "program": "dft", "known_error": "In our tests on 21 metals, its reflectance near 633 nm missed the measured one by 4 percentage points in the median, but by 19 to 28 in copper, TiN and AuAl₂, and in an earlier test by 38 in VN."}, "notes": ["The spectrum is that of independent particles, without local fields or spin–orbit coupling. The free electrons' damping isn't calculated, but taken as 0.1 eV. The transitions between bands are smeared by 0.1 eV, and their lifetimes, which would smooth peaks and dips, are left out.", "A reflectance is a flat surface's at normal incidence, and the colour is that of its mirror reflection in daylight. They and ε are means over polarisations. The film is free-standing and has that mean ε, and the sunlight is AM1.5G. The sphere is far smaller than the wavelength, and a value for a range is a mean over photon energy. The dip is the lowest clear local minimum from 390 to 750 nm, and its place is only rough.", "The lowest plasmon is taken as the first energy at which ε₁ rises through zero with an ε₂ under 2, or under 5 if that zero is sharp. The strongest peak of energy loss can lie far higher."], "values": {"unscreened_plasma_energy_of_free_electrons_eV": 4.35, "least_unscreened_plasma_energy_over_polarisations_eV": 2.14, "polarisation_of_plasmon_and_onset": "across c", "lowest_plasmon_eV": 2.76, "interband_onset_eV": null, "width_of_clear_window_above_plasmon_eV": 0.0, "reflectance_percent": {"450 nm": 26, "550 nm": 60, "633 nm": 62, "650 nm": 62}, "permittivity_at_633_nm": {"ε1": -7.5, "ε2": 8.4}, "dip_in_reflectance": {"wavelength_nm": 440, "reflectance_percent": 25}, "interband_ε2": {"0.5 eV": 53, "0.75 eV": 38, "1 eV": 26, "1.25 eV": 14, "1.5 eV": 12, "2 eV": 7.4, "3 eV": 6.1, "5 eV": 4.0}, "plasmonic_quality_−ε1/ε2_at_633_nm": 0.89, "colour_CIELAB": {"L*": 81, "a*": -8, "b*": 30, "C*": 31}, "sunlight_absorbed_by_an_opaque_piece_percent": 40, "daylight_through_a_10_nm_film_percent": 58, "width_of_hyperbolic_range_eV": 0.0, "absorption_of_a_small_sphere_in_water_um2_per_um3": {"400 to 700 nm": 34, "700 to 1350 nm": 6.3}, "mean_interband_ε2_from_800_to_2500_nm": 27}, "structure": {"cell": {"a": 4.5, "c": 18.281}, "sites": [["Ba", "3a", 0, 0, 0], ["Mg", "3a", 0, 0, 0.1855], ["Pd", "3a", 0, 0, 0.4792], ["Ga", "3a", 0, 0, 0.7979]], "relaxed_in": "r²SCAN", "starting_structure": "a calculated one from the Alexandria database"}, "ground_state": {"method": "r²SCAN", "program": "dft", "energy_above_hull_meV_per_atom": 109, "magnetic_order": "none"}, "notes_on_the_results": {"notes": ["The free electrons' plasma energy is 4.35 eV (5.1 across c and 2.1 along c). The plasmon is given for light polarised across c, where the crystal conducts best. With the transitions between bands, the lowest plasmon lies at 2.76 eV, where that polarisation's ε₁ rises through zero and ε₂, with the free electrons' part, is 2.6. With such a loss a zero counts only if its width is under a fifth of its energy, and this one's width is 0.41 eV. By axis, the lowest plasmons are: 2.76 eV across c and 6.21 eV (a zero at 0.37 eV is too damped) along c.", "Up to 8 eV, the mean ε₂ of the transitions between bands has local peaks of 53 at 0.6 eV, 8.8 at 3.4 eV and 3.2 at 6.9 eV. For light polarised across c, the ε₂ of the transitions between bands is already over 1 at 0.3 eV, the lowest energy that is looked at, so no onset is given. It is over 1 at the plasmon, so no clear window, in which it would stay under 1, opens there.", "At 633 nm, by axis, ε is −11 + 8.1i across c and 0.59 + 8.9i along c. Depending on the polarisation, it reflects 74% across c and 39% along c, a contrast of 35 points.", "Between 0.5 and 5 eV, a small sphere of it in water absorbs with its most prominent peak at 2.52 eV, where its cross-section for each volume is 83 μm² per μm³ and ε is −3.3 + 2.3i for the polarisation that absorbs most. By 5 eV that cross-section has risen further, to 112. The sphere's plasmon needs ε₁ near −3.5 and a small ε₂.", "From 0.37 eV to 2.75 eV, ε₁ is negative for one polarisation and positive for another, and that is the widest of several such stretches. But to count as hyperbolic it has to be larger in size than ε₂ in both, and no such range is 0.05 eV wide. Within that stretch it comes nearest at 2.48 eV, where ε is −3.8 + 2.4i across c and 4.4 + 6.5i along c."]}, "run_times": {"this_property": ["r²SCAN single point with independent-particle optics (4 atoms, 675 k-points, 67 bands, k·p interpolation between the k-points): 53 s on 4 vCPUs (AMD EPYC)."]}}